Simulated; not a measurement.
{"material": "amorphous Ge₂₇Te₃₆Se₂₇S₁₀", "nominal_atomic_percent": {"Ge": 27.0, "S": 10.0, "Se": 27.0, "Te": 36.0}, "how_its_cells_were_made": "A learned potential (a NEP) cooled 6 melts of about 100 atoms (starting temperature 1200 K) at 0.7 K/ps, under 0.3 GPa, and another, PET-MAD, annealed them. VASP, in r²SCAN+rVV10 without spin, then relaxed each glass's atoms and volume at 0 K. The melts were cooled under a load, which was chosen to bring six trial glasses near their measured densities. So fast a quench leaves more disorder than a real glass has, and the composition may really crystallise or unmix.", "cell": "Number 5 of 6. One cell's values scatter about the glass's.", "atoms_in_the_cell": {"Ge": 27, "S": 10, "Se": 27, "Te": 36}, "structure": {"method": "A learned potential's quench, last relaxed in r²SCAN+rVV10 by our DFT code.", "cubic_cell_side_angstrom": 14.803, "positions_angstrom": {"Ge": [[12.36, 9.07, 7.72], [9.81, 9.03, 9.61], [6.52, 4.44, 6.63], [2.19, 7.98, 4.47], [0.32, 4.67, 4.01], [5.69, 7.5, 5.31], [8.71, 3.6, 13.19], [7.51, 3.31, 2.18], [3.36, 8.38, 10.45], [8.15, 8.71, 2.93], [9.0, 12.14, 10.84], [10.19, 1.5, 0.72], [14.73, 2.0, 1.87], [1.24, 1.14, 9.5], [4.78, 6.99, 1.94], [3.45, 2.82, 8.24], [6.14, 13.99, 12.04], [12.86, 2.07, 3.51], [1.95, 14.37, 3.33], [9.35, 4.39, 9.03], [6.53, 9.71, 10.04], [4.12, 11.22, 12.4], [14.12, 5.58, 0.32], [4.64, 13.04, 3.96], [0.37, 13.71, 6.7], [3.02, 5.31, 10.76], [1.17, 9.77, 7.47]], "S": [[5.43, 5.9, 3.76], [8.06, 12.99, 12.7], [10.33, 2.07, 13.32], [5.61, 6.42, 7.25], [1.63, 4.32, 12.21], [9.84, 10.16, 11.56], [3.32, 0.66, 8.85], [4.55, 4.09, 9.71], [7.83, 8.04, 9.35], [4.62, 9.44, 8.91]], "Se": [[6.66, 1.12, 10.77], [4.14, 0.38, 3.0], [4.48, 12.86, 10.77], [5.08, 3.2, 1.46], [9.79, 6.98, 2.81], [1.83, 6.9, 9.43], [6.29, 8.74, 1.41], [14.22, 14.75, 8.61], [13.89, 6.18, 2.63], [7.46, 11.7, 9.08], [1.76, 3.28, 2.74], [7.67, 8.81, 5.25], [7.41, 3.17, 8.42], [2.47, 7.61, 2.15], [4.56, 6.85, 11.79], [13.5, 3.5, 5.3], [2.18, 10.02, 11.69], [9.76, 5.86, 7.15], [1.14, 3.33, 8.5], [0.66, 14.6, 1.37], [13.89, 10.78, 8.33], [4.03, 9.2, 5.32], [8.51, 4.8, 0.41], [2.47, 12.06, 3.55], [1.04, 0.67, 5.25], [10.28, 10.2, 7.6], [8.01, 1.02, 1.37]], "Te": [[5.17, 13.56, 6.44], [9.0, 5.54, 11.41], [11.02, 1.51, 7.08], [4.71, 5.22, 0.02], [2.32, 12.19, 7.54], [6.3, 2.64, 12.78], [13.99, 3.07, 14.45], [11.77, 14.58, 4.15], [11.33, 8.43, 1.31], [14.11, 12.25, 12.89], [2.88, 2.25, 12.96], [6.23, 9.7, 12.6], [12.94, 12.59, 5.92], [9.2, 14.35, 7.71], [4.59, 2.85, 5.89], [11.72, 14.21, 0.83], [12.91, 8.09, 5.36], [0.21, 9.77, 4.78], [7.17, 0.4, 5.32], [11.87, 6.5, 14.12], [8.63, 4.59, 5.13], [1.12, 6.93, 13.79], [1.71, 5.85, 5.84], [8.47, 12.84, 4.52], [10.95, 13.37, 9.73], [11.0, 3.43, 2.31], [3.67, 12.28, 14.71], [12.91, 9.73, 13.35], [0.88, 0.66, 12.01], [11.79, 7.37, 9.65], [6.69, 12.23, 2.51], [11.26, 2.74, 9.52], [4.99, 14.75, 14.25], [9.48, 10.74, 2.04], [0.22, 9.23, 0.24], [12.0, 13.94, 12.78]]}}, "density": {"method": "The volume that VASP's r²SCAN+rVV10 gave after the learned potential's quench.", "known_error": "It was about 4% under the measured density in 32 chalcogenide glasses and films.", "g_per_cm3": 4.61}, "thermal_conductivity": {"method": "Calculated by the harmonic theory of Allen and Feldman, in r²SCAN+rVV10 without spin, by our plane-wave PAW DFT code. That relaxed the cell's atoms again at its volume, to 0.003 eV/Å, and found its force constants by perturbation theory, at 300 eV and Γ. They were interpolated to 4×4×4 wavevectors. The long-ranged forces of the Born charges are left out in this cell, where the filled and empty levels at that k-point, which may be a defect's, lie within 0.5 eV, and the levels there are smeared by 0.05 eV. A mode's diffusivity sums its couplings to the others by the heat flux, and we gave that sum's delta function a Gaussian's standard deviation of 0.36 meV, which is four spacings of the lower half of the modes. The modes have Bose–Einstein statistics, and the structure is frozen at every temperature. Anharmonicity, the long free paths of sound waves, any electrons' heat and a film's interfaces are left out.", "known_error": "It usually reads low, and it failed its check on changes. For about 35 chalcogenide glasses and films at room temperature, it gave a median of about 0.75 of the measured value, and 0.6 to 1.15 for eight in ten. Most bulk selenides read about 0.7, as did Ge₂Sb₂Te₅, the best-measured film, while one laboratory's films and two Te-rich glasses mostly read high. It followed the changes among bulk Ge–Ga–Se glasses, but among like tellurides it did worse than assuming none. Other temperatures are unchecked, and many such glasses soften or crystallise below 600 K.", "cautions": ["Some of these results are doubtful; see the notes after them."], "at_300_k_w_per_m_k": 0.122, "along_x_y_and_z_at_300_k_w_per_m_k": [0.123, 0.142, 0.102], "by_temperature_w_per_m_k": {"100 K": 0.114, "150 K": 0.119, "200 K": 0.121, "250 K": 0.122, "300 K": 0.122, "400 K": 0.123, "500 K": 0.123, "600 K": 0.123}, "notes_on_the_results": {"cautions": ["In this cell, some interpolated modes away from Γ are imaginary, and are left out."]}}, "run_times": ["r²SCAN+rVV10 relaxation, perturbation theory and Allen–Feldman sums in our DFT code (100 atoms): 934 s on 16 vCPUs (AMD EPYC)."]}